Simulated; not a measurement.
{"formula": "Sr2HfTcO6", "space_group": "Fm-3m", "property": "orbital make-up of the electronic states", "method": {"name": "r²SCAN, with Löwdin's projections of the states", "program": "our DFT code", "known_error": "In our tests on 61 crystals, our DFT code and VASP agreed within 0.05 eV on a centre and 1 point on a share nine times in ten, but another choice of orbitals often changes a share by 10 to 60% of itself, and typically moves a centre by 0.1 eV, or by 0.3 for an early metal's d and 0.7 for a metal's p."}, "notes": ["Our DFT code projects the states on free atoms' orbitals, made orthogonal by Löwdin's method, and our own script averages over energy, so counts and shares are approximate.", "A shell's centre is the mean energy of the middle 80% of its filled states, over all its element's atoms, and its marks are the means around their 10% and 90% points. Its count includes its share of the bonds, so a formally empty shell has one too.", "What a shell has below the lowest energy that is counted, as in the 2s bands of N, O and F, is left out, so its count can be short.", "Energies are from the valence-band top, and states are counted down to −12 eV. A shell may have gaps between its marks, so its centre is a mean and needn't be a level. Weight in a distant band can pull a mark far out, and the centre too.", "The shares of the highest filled and the lowest empty state are means over any states that are degenerate with them. Those within 0.3 eV can differ, since a flatter band nearby can outweigh that state.", "The rest of the states lies in shells that aren't named, such as most elements' outer s, or in no orbital, as between the atoms. Most metals' empty p shells aren't projected on, so their neighbours' counts and shares take in part of that weight.", "The empty d shell of Sr is projected on for the shares, and not for the counts.", "The d shell of Sr is wide enough to take in part of the neighbours' states, so its weight in the filled states can be too high.", "These states are calculated without spin–orbit coupling, which would split Hf 5d.", "The remaining notes are on the crystal's structure and ground state.", "r²SCAN can choose the wrong magnetic order, or give one to a crystal that really has none."], "caution": "The crystal's structure or ground state is in some doubt; see the notes after the results.", "values": {"filled_shells": {"Hf 5d": {"electrons_per_atom": 1.9, "centre_eV": -4.98, "lower_mark_eV": -6.5, "upper_mark_eV": -2.6}, "Tc 4d": {"electrons_per_atom": 4.8, "centre_eV": -3.88, "lower_mark_eV": -6.6, "upper_mark_eV": -0.5}, "O 2p": {"electrons_per_atom": 5.1, "centre_eV": -4.05, "lower_mark_eV": -6.2, "upper_mark_eV": -2.3}}, "shares_within_0.3_eV_of_the_valence_band_top_percent": {"Tc 4d": 55, "O 2p": 41, "Sr 4d": 2, "the rest": 1}, "shares_within_0.3_eV_of_the_conduction_band_bottom_percent": {"Tc 4d": 71, "Hf 5d": 19, "O 2p": 6, "Sr 4d": 4, "the rest": 1}, "shares_of_the_highest_filled_state_percent": {"Tc 4d": 54, "O 2p": 44, "Sr 4d": 1, "the rest": 1}, "shares_of_the_lowest_empty_state_percent": {"Tc 4d": 71, "Hf 5d": 22, "Sr 4d": 4, "O 2p": 2, "the rest": 1}}, "structure": {"cell": {"a": 8.082}, "sites": [["Sr", "8c", 0.25, 0.25, 0.25], ["Hf", "4a", 0, 0, 0], ["Tc", "4b", 0.5, 0.5, 0.5], ["O", "24e", 0.2536, 0, 0]], "relaxed_in": "r²SCAN", "starting_structure": "a calculated one from the Alexandria database"}, "ground_state": {"method": "r²SCAN", "program": "our DFT code", "energy_above_hull_meV_per_atom": 20, "magnetic_order": "antiferromagnetic"}, "notes_on_the_results": {"notes": ["The remaining notes are on the crystal's structure and ground state.", "Without a U, the gap in r²SCAN of a compound with moments on an open d shell can be several times too narrow."]}, "run_times": {"this_property": ["Our DFT code, r²SCAN single point with density of states, 2 runs (20 atoms, 100 k-points, 700-point k-mesh for the density of states, spin-polarised): 75 to 78 s each on 16 vCPUs (Intel Xeon).", "Of these, the runs added for the analysis of the shells (methods run: r²SCAN) used 20 vCPU-minutes.", "Of these, the runs added for the analysis of the band edges (methods run: r²SCAN) used 21 vCPU-minutes.", "A calculation may also rest on runs that weren't added for it."]}}